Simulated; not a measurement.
{"formula": "Zr3GaC", "space_group": "Cmcm", "property": "surface energy and work function", "of": {"face": "(0 0 1)", "terminations": ["ZrGa, with Zr at 1.83 Å beneath it as cut", "Zr, with C at 0.43 Å beneath it as cut"]}, "method": {"name": "r²SCAN on a slab", "program": "dft", "known_error": "In our r²SCAN tests, work functions were 0.2 eV too low on average and up to 0.7 (37 faces of 16 crystals), and five elements' mean surface energies within 21% of measurement; compounds' are untested."}, "notes": ["The surface stress is rough: in our test on one face of a metal, it went from 0.8 to 1.9 N/m with the mesh and the thickness.", "The cut breaks 25.3 Zr–Zr (3.24 to 3.66 Å), 15.2 Zr–Ga (2.88 to 3.02 Å) and 5.1 Zr–C (2.33 Å) bonds per nm², for the two new faces together.", "The slab's two sides differ, so its energy and stress are their means, and any pair of numbers is in the order of the terminations.", "The slab is bare and stoichiometric. A learned potential (PET-OMat) chose its cut and starting positions, from which r²SCAN relaxed it, with its middle held. A reconstruction may have been missed, and no other thickness was tried."], "structure": {"cell": {"a": 3.424, "b": 11.528, "c": 9.026}, "sites": [["Zr", "4c", 0, 0.0501, 0.25], ["Zr", "8f", 0, 0.3718, 0.0472], ["Ga", "4c", 0, 0.7479, 0.25], ["C", "4a", 0, 0, 0]], "relaxed_in": "r²SCAN", "starting_structure": "a calculated one from the Alexandria database", "slab": {"atoms": 20, "thickness_A": 18.1, "surface_cell": {"a": 3.42, "b": 6.01, "gamma": 73.5}}}, "values": {"mean_surface_energy_J_per_m2": 2.04, "work_function_eV": [3.81, 3.47], "mean_tensile_surface_stress_averaged_over_directions_N_per_m": 2.5, "outer_atoms_move_out_from_slab_middle_A": [{"Zr": -0.12, "Ga": -0.01}, {"Zr": -0.06}]}, "ground_state": {"method": "r²SCAN", "program": "dft", "energy_above_hull_meV_per_atom": 0, "magnetic_order": "none"}, "run_times": {"this_property": ["The learned potential PET-OMat, first guess at the structure, which DFT may not use (10 atoms): 7 s on 4 vCPUs (AMD EPYC).", "The learned potential PET-OMat, screening and relaxations of candidate slabs, 3 runs (at most 112 atoms): from 36 s (1 face) to 2.3 min (14 faces) on 16 vCPUs, summing to 3.6 min.", "r²SCAN relaxation in a fixed cell (30 atoms, 33 k-points, cell with vacuum, 5 steps): 2.9 min on 4 vCPUs (Intel Xeon Platinum 8488C).", "r²SCAN relaxation in a fixed cell, 2 runs (30 atoms, 44 k-points, cell with vacuum): 35 s (4 steps) and 77 s (6 steps) on 16 vCPUs.", "r²SCAN single point, 2 runs (30 atoms, cell with vacuum): 27 s (64 k-points) and 44 s (96 k-points) on 16 vCPUs (AMD EPYC).", "r²SCAN single point, 4 runs: from 44 s (10 atoms, 1,152 k-points) to 2.1 min (30 atoms, 96 k-points, cell with vacuum) on 4 vCPUs, summing to 5.0 min.", "r²SCAN relaxation in a fixed cell (20 atoms, 66 k-points, cell with vacuum, 5 steps): 51 s on 16 vCPUs (Intel Xeon).", "r²SCAN single point (20 atoms, 144 k-points, cell with vacuum): 50 s on 16 vCPUs (Intel Xeon).", "Together these used 2.8 vCPU-hours.", "These runs were for 4 cuts of its faces together."]}}